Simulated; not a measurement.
{"formula": "CdTe", "space_group": "F-43m", "property": "a dopant's or impurity's charge states, levels and formation energy", "of": {"defect": "interstitial Cr"}, "series": ["Guests between the atoms in CdTe (F-43m)", "Cr between the atoms in different crystals"], "results": {"r²SCAN+rVV10": {"method": {"name": "r²SCAN+rVV10 supercell at one k-point, searched from several starting structures in PBEsol, corrected for its size, and set against HSE06's band edges, with the energies of the states that are stable or nearly so from a larger supercell of 128 atoms at four k-points", "program": "VASP 6.6.1 for the supercells and the alignment of the band edges, and our DFT code for the host's permittivities, gap in HSE06 and competing phases, with our own scripts for the search, the relaxations and the size correction", "known_error": "As it's run here, against 10 measured levels of interstitials (all in Si or Ge), this method was 0.08 eV off on average, or 7% of the gap (18% at worst), where guessing mid-gap is 27% off. Any that it didn't find in the gap (2) count as at its edge. That passed our mark. The tests of the method as it's run here weren't blind: the calculation, and our rules for which values count, were refined after results on those cases had been seen, though nothing was fitted to them. Formation energies were checked only for 8 interstitial 3d metals in Si, and were 0.43 eV (16%) from measured ones on average, and mostly too low.", "formation_energies": "They are VASP's, all raised by 0.01 eV, which is our DFT code's difference from it on single points at a charge of +1, each with its own elements. That is because VASP's PAW files here are lighter."}, "values": {"host_band_gap_in_HSE06_eV": 1.57, "stable_charges": [2, 1, 0], "further_charges_may_be_stable": true, "transition_levels": [{"charges": "+2/+1", "above_valence_band_eV": 0.17, "below_conduction_band_eV": 1.4}, {"charges": "+1/0", "above_valence_band_eV": null, "below_conduction_band_eV": null}], "formation_energy_with_fermi_level_at_valence_band_top_eV": {"+3": 0.5, "+2": 0.13, "+1": 0.3, "0": null}, "formation_energy_with_fermi_level_in_mid_gap_eV": 1.09, "growth_for_these_energies": {"favours_the_defect": "most", "chemical_potentials_from_elements_at_0_K_eV": {"Cr": 0.0}, "in_equilibrium_with": ["elemental Cr"]}, "unpaired_electrons": {"+2": 4, "+1": 5}, "capture_of_a_carrier": {"check_of_the_relaxation_energy": {"method": "r²SCAN+rVV10 in VASP, on its own structures, corrected for each cell's size", "in_the_first_supercell_at_one_k_point_eV": 0.18, "in_128_atoms_with_four_k_points_eV": 0.2}, "charge_before": 2, "captures": "electron", "zero_phonon_line_eV": 1.4, "relaxation_energy_eV": 0.18, "mean_phonon_energy_meV": 15, "huang_rhys_factor": 12.7, "classical_barrier_to_nonradiative_capture_eV": 2.01, "emission_peak_if_radiative_eV": 1.22, "emission_width_at_300_K_eV": 0.23}}, "bader_charges": {"method": "Bader's partition of r²SCAN+rVV10's density in our DFT code, on VASP's structures and spins, in units of e. They are usually much smaller than formal charges.", "by_the_cell's_charge": {"+2": {"guest": 0.9, "nearest_neighbours": [{"element": "Cd", "count": 3, "mean_charge": 0.61, "in_the_perfect_crystal": 0.61}, {"element": "Te", "count": 4, "mean_charge": -0.68, "in_the_perfect_crystal": -0.61}]}, "+1": {"guest": 0.69, "nearest_neighbours": [{"element": "Cd", "count": 6, "mean_charge": 0.6, "in_the_perfect_crystal": 0.61}, {"element": "Te", "count": 4, "mean_charge": -0.7, "in_the_perfect_crystal": -0.61}]}}}, "second_code": {"method": "Our DFT code repeated the stable states in r²SCAN+rVV10 as single points on VASP's structures and spins, with its own PAW files and its own energies of the elements. It then searched each for a lower electronic state, with the spin free and the atoms held. The structures, the band edges, any change in a larger supercell and any hydrogen-like estimate are taken from the first calculation, so those aren't checked.", "levels_above_valence_band": {"(+2/+1)": {"VASP_eV": 0.17, "dft_eV": 0.21, "difference_as_percent_of_the_gap": 2.1}}, "formation_energy_from_the_elements_in_mid_gap": {"VASP_eV": 1.08, "dft_eV": 1.09, "difference_as_percent": 0.8}, "search_by_charge": {"+2": "It found no state more than 0.05 eV lower.", "+1": "It found no state more than 0.05 eV lower."}}}, "HSE06": {"method": {"name": "HSE06 supercell at one k-point, with the atoms relaxed from where r²SCAN+rVV10 left them after a search in PBEsol, and corrected for its size, with r²SCAN+rVV10's changes of energy in a larger supercell of 128 atoms at four k-points", "program": "Our DFT code, after the semilocal runs in VASP 6.6.1, with our own scripts for the search, the relaxations and the size correction", "known_error": "As it's run here, against 9 measured levels of interstitials (all in Si or Ge), this method was 0.13 eV off on average, or 12% of the gap (28% at worst), where guessing mid-gap is 26% off. Any that it didn't find in the gap (2) count as at its edge. That missed our pass mark, since it lacked over a fifth of the levels. It gave no value for 1 more. The tests of the method as it's run here weren't blind: the calculation, and our rules for which values count, were refined after results on those cases had been seen, though nothing was fitted to them."}, "values": {"host_band_gap_eV": 1.58, "stable_charges": [2, 1, 0], "further_charges_may_be_stable": true, "transition_levels": [{"charges": "+2/+1", "above_valence_band_eV": 0.09, "below_conduction_band_eV": 1.48}, {"charges": "+1/0", "above_valence_band_eV": null, "below_conduction_band_eV": null}]}}, "DD-RSH-CAM": {"method": {"name": "DD-RSH-CAM supercell at one k-point, with the atoms relaxed from where r²SCAN+rVV10 left them after a search in PBEsol, and corrected for its size, with r²SCAN+rVV10's changes of energy in a larger supercell of 128 atoms at four k-points", "program": "Our DFT code, after the semilocal runs in VASP 6.6.1, with our own scripts for the search, the relaxations and the size correction", "known_error": "As it's run here, against 9 measured levels of interstitials (all in Si or Ge), this method was 0.23 eV off on average, or 20% of the gap (54% at worst), and mostly too high, where guessing mid-gap is 26% off. Any that it didn't find in the gap (2) count as at its edge. That missed our pass mark, since it lacked over a fifth of the levels. It gave no value for 1 more. The tests of the method as it's run here weren't blind: the calculation, and our rules for which values count, were refined after results on those cases had been seen, though nothing was fitted to them."}, "values": {"host_band_gap_eV": 1.96, "stable_charges": [2, 1, 0], "further_charges_may_be_stable": true, "transition_levels": [{"charges": "+2/+1", "above_valence_band_eV": 0.4, "below_conduction_band_eV": 1.56}, {"charges": "+1/0", "above_valence_band_eV": null, "below_conduction_band_eV": null}], "capture_of_a_carrier": {"check_of_the_relaxation_energy": {"method": "r²SCAN+rVV10 in VASP, on its own structures, corrected for each cell's size", "in_the_first_supercell_at_one_k_point_eV": 0.18, "in_128_atoms_with_four_k_points_eV": 0.2}, "charge_before": 2, "captures": "electron", "zero_phonon_line_eV": 1.56, "relaxation_energy_eV": 0.28, "mean_phonon_energy_meV": 15, "huang_rhys_factor": 18.5, "classical_barrier_to_nonradiative_capture_eV": 1.43, "emission_peak_if_radiative_eV": 1.28, "emission_width_at_300_K_eV": 0.29}}}}, "agreement": "The functionals r²SCAN+rVV10, HSE06 and DD-RSH-CAM agree that this defect can turn positive (a donor level), and that it is stable at a charge of +2, +1 and 0. A level counts here however deep it is, and needn't dope the crystal. Further charges may be stable in each. The one level that can be compared is (+2/+1): r²SCAN+rVV10, HSE06 and DD-RSH-CAM put it 11%, 6% and 20% of the way up their gaps, and differ by 14% of the gap. Levels that aren't settled in r²SCAN+rVV10, HSE06 and DD-RSH-CAM are left out of this comparison, and may differ more. These results aren't independent: the hybrids start from r²SCAN+rVV10's structures and spins, or from each other's, and try no other charge, and r²SCAN+rVV10 takes HSE06's band edges.", "formation_energy_from_the_elements_in_mid_gap": {"about": "The guest comes from its element at 0 K, and any atom that it replaces returns to its own, so no compound limits their chemical potentials. The Fermi level is in the middle of HSE06's gap, and each method has its own lowest charge there. The elements have r²SCAN's structures and magnetic orders in each method, but for weak moments and moves worth under 0.05 eV, and any change that r²SCAN found in a larger supercell is added in each. Unless it's noted otherwise, the r²SCAN and rev-vdW-DF2 values are VASP's, shifted by our DFT code's difference from it on single points in r²SCAN. The HSE06 value comes from the same code and supercells as its levels, with no dispersion forces. The rev-vdW-DF2 value comes from single points in VASP on r²SCAN's structures and spins, at each charge within 0.5 eV of the lowest in r²SCAN. HSE06's and rev-vdW-DF2's formation energies haven't been checked against measurements.", "r²SCAN+rVV10": {"program": "VASP, shifted towards our DFT code", "charge": 1, "energy_eV": 1.09}, "HSE06": {"no_value": "It isn't settled in this method."}, "rev-vdW-DF2": {"program": "VASP, shifted towards our DFT code", "charge": 1, "energy_eV": 1.71}, "agreement": {"on_the_sign": "they agree", "spread_eV": 0.62, "spread_as_percent_of_the_mean_size": 44}}, "explaining_quantities": {"about": "These are for the first supercell, and the charges that came out stable, except those whose energy is only an estimate. Each functional relaxes from the last one's structure, and stops once it's predicted to gain under 8 meV more (16 in r²SCAN, after its first step), so distances may be a few hundredths of an Å off its own minimum, or still the last one's. One k-point can split bonds that should be equal, by as much as 6% for a soft centre in a narrow gap, and so a splitting of that size doesn't show a real distortion. A guest's move off its site may be false too. Orbitals are Kohn–Sham ones at the supercell's one k-point, which misses the band edges, and count from that functional's own valence-band top with no correction for the cell's charge, so they aren't transition levels. The nearest atoms needn't all be bonded.", "host_band_edges_on_r²SCAN+rVV10's_structure_with_the_mean_potentials_aligned": {"r²SCAN+rVV10": {"valence_band_top_eV": 0.0, "conduction_band_bottom_eV": 1.17}, "HSE06": {"valence_band_top_eV": -0.25, "conduction_band_bottom_eV": 1.32}}, "host_static_permittivity_in_r²SCAN_principal_values": [10.4, 10.4, 10.4], "r²SCAN+rVV10": {"moments_and_shares": "within VASP's atomic spheres", "by_charge": {"+2": {"nearest_atoms_Å": {"Te": [2.77, 2.77, 2.84, 2.84], "Cd": [3.35, 3.36, 3.36, 3.38, 3.38]}, "largest_move_of_a_host_atom_Å": 0.22, "the_cell's_moment_μB": 4, "moment_on_the_guest_μB": 3.55, "highest_filled_orbital": {"eV": -0.06, "percent_on_the_guest": 54}, "lowest_empty_orbital": {"eV": 0.29, "percent_on_the_guest": 56}}, "+1": {"no_atom_moved_in_this_functional": true, "nearest_atoms_Å": {"Te": [2.83, 2.84, 2.85, 2.85], "Cd": [3.28, 3.29, 3.29, 3.31, 3.32, 3.4]}, "largest_move_of_a_host_atom_Å": 0.15, "the_cell's_moment_μB": 5, "moment_on_the_guest_μB": 3.81, "highest_filled_orbital": {"eV": 0.56, "percent_on_the_guest": 73}, "lowest_empty_orbital": {"eV": 2.01, "percent_on_the_guest": 3}}}}, "HSE06": {"moments_and_shares": "Hirshfeld's and Voronoi's, in our DFT code", "by_charge": {"+2": {"nearest_atoms_Å": {"Te": [2.73, 2.74, 2.82, 2.83], "Cd": [3.37, 3.37, 3.38, 3.39, 3.41]}, "largest_move_of_a_host_atom_Å": 0.22, "the_cell's_moment_μB": 4, "moment_on_the_guest_μB": 3.85, "highest_filled_orbital": {"eV": -0.18, "percent_on_the_guest": 1}, "lowest_empty_orbital": {"eV": 0.93, "percent_on_the_guest": 57}}, "+1": {"nearest_atoms_Å": {"Te": [2.85, 2.86, 2.86, 2.87], "Cd": [3.29, 3.3, 3.3, 3.31, 3.33, 3.38]}, "largest_move_of_a_host_atom_Å": 0.15, "the_cell's_moment_μB": 5, "moment_on_the_guest_μB": 4.39, "highest_filled_orbital": {"eV": 0.27, "percent_on_the_guest": 44}, "lowest_empty_orbital": {"eV": 2.46, "percent_on_the_guest": 5}}}}, "DD-RSH-CAM": {"moments_and_shares": "Hirshfeld's and Voronoi's, in our DFT code", "by_charge": {"+2": {"nearest_atoms_Å": {"Te": [2.75, 2.76, 2.84, 2.84], "Cd": [3.38, 3.39, 3.4, 3.4, 3.42]}, "largest_move_of_a_host_atom_Å": 0.22, "the_cell's_moment_μB": 4, "moment_on_the_guest_μB": 3.81, "highest_filled_orbital": {"eV": -0.19, "percent_on_the_guest": 0}, "lowest_empty_orbital": {"eV": 1.97, "percent_on_the_guest": 66}}, "+1": {"nearest_atoms_Å": {"Te": [2.86, 2.87, 2.87, 2.88], "Cd": [3.3, 3.31, 3.31, 3.32, 3.33, 3.39]}, "largest_move_of_a_host_atom_Å": 0.15, "the_cell's_moment_μB": 5, "moment_on_the_guest_μB": 4.5, "highest_filled_orbital": {"eV": 0.05, "percent_on_the_guest": 21}, "lowest_empty_orbital": {"eV": 2.84, "percent_on_the_guest": 5}}}}}, "structure": {"host": {"relaxed_in": "r²SCAN+rVV10", "relaxed_by": "our DFT code", "cell": {"a": 6.517}, "sites": [["Cd", "4a", 0, 0, 0], ["Te", "4c", 0.25, 0.25, 0.25]], "starting_structure": "a measured one from the Crystallography Open Database"}, "defect_in_r²SCAN+rVV10": {"supercell_vectors_Å": [[9.775, 0.0, -9.775], [0.0, 9.775, -9.775], [9.775, 9.775, 0.0]], "the_16_nearest_atoms_from_the_guest_by_charge_Å": {"+2": [["Te", -1.6, 1.58, 1.6], ["Te", 1.6, 1.58, -1.62], ["Te", 1.6, -1.7, 1.6], ["Te", -1.59, -1.71, -1.61], ["Cd", -3.35, -0.04, 0.0], ["Cd", 3.36, -0.04, -0.01], ["Cd", 0.0, -0.03, 3.36], ["Cd", 0.01, -0.04, -3.38], ["Cd", 0.01, 3.38, -0.01], ["Cd", 0.01, -3.47, 0.0], ["Te", 1.67, 4.85, 1.65], ["Te", -1.66, 4.85, -1.66], ["Te", -4.89, 1.58, -1.65], ["Te", 4.89, 1.58, 1.64], ["Te", 1.66, 1.58, 4.9], ["Te", -1.65, 1.57, -4.91]], "+1": [["Te", -1.65, 1.63, 1.63], ["Te", 1.64, 1.62, -1.66], ["Te", 1.62, -1.7, 1.6], ["Te", -1.61, -1.69, -1.64], ["Cd", -0.01, -0.03, 3.28], ["Cd", -3.29, -0.03, 0.0], ["Cd", 3.29, -0.03, -0.03], ["Cd", 0.0, 3.31, -0.02], ["Cd", 0.01, -0.03, -3.32], ["Cd", 0.0, -3.4, -0.02], ["Te", 1.64, 1.57, 4.86], ["Te", 1.65, 4.85, 1.63], ["Te", 4.88, 1.57, 1.62], ["Te", -1.65, 4.85, -1.66], ["Te", -4.88, 1.58, -1.66], ["Te", -1.64, -1.68, 4.86]]}}}, "notes": {"on all the methods": ["Charges from +4 to −2 were calculated, in a supercell of 54 atoms whose images lie 13.8 Å apart. There, at one mean-value k-point, away from Γ, VASP relaxed 152 defect structures with PBEsol, and then, with r²SCAN+rVV10, the best at each charge that the defect held. A relaxation stops, often at its first step in the second functional, once it is predicted to gain under 4 meV more in the first or 8 meV in the second (16 after its first step), and that gain is counted. One that runs out of steps may have up to 50 meV left. The size correction (after Kumagai and Oba) uses a static permittivity of 10.4. Of the structures in PBEsol, 96 began from random places, at charges of +3, +2, +1 and 0, and 25 of these came to no usable end. An earlier best structure at each such charge was also relaxed further in PBEsol, towards a tolerance of 0.2 meV. Where PBEsol left other forms near the best there, the lowest few were relaxed in r²SCAN+rVV10 too. Last, seven in PBEsol began from the best structure of a nearby charge. That stage found no clearly lower state that is counted. Since the first supercell's size can decide between close structures, three more of them, at charges of +2 and +1, were relaxed in r²SCAN+rVV10 in a larger one too. No clearly lower state came of that.", "Only its likeliest places and some random ones were calculated, so a lower one may have been missed.", "A guest that takes a host atom's site, and leaves that atom between the others, can count as this defect too, but the search often misses such forms. The values aren't compared with those of the two as separate defects, which may cost less.", "Only the nearest neighbours are listed, so longer bonds may be left out.", "Every value leaves out spin–orbit coupling, which in r²SCAN+rVV10 narrows the host's gap by 0.26 eV (22%).", "The host was relaxed with its symmetry kept. On a coarser k-mesh that both codes took, VASP's gap with the supercell's PAW files differs from our DFT code's in HSE06 by −0.092 eV (−5.8%), and in DD-RSH-CAM by −0.060 eV (−3.1%). The conduction-band bottom is set by our DFT code's gap, so depths below it from VASP's cells would change by as much against VASP's own.", "DD-RSH-CAM's share of exact exchange comes from the electronic permittivity in r²SCAN, and wasn't made self-consistent. Fitted to the screening in the random-phase approximation on r²SCAN's bands, its inverse range is 1.14 Å⁻¹.", "The search can still miss a lower structure. In 91 settled defects of a random sample, twelve further random starting structures at each charge that they held lowered the least energy at some Fermi level by over 0.1 eV in 11, in r²SCAN's first supercell. The median of those falls was 0.4 eV (17% of the gap), and the largest 1.9 eV. Counting unstable charges too, 27 of 424 states fell by over 0.1 eV. This record's search had one more round than was tested there, and how often that still misses a structure wasn't measured.", "To scale any error here, 0.1 eV is 6.3% of this crystal's gap in HSE06. The tests and other runs of ours that the methods' notes cite mostly used earlier builds of the programs."], "on r²SCAN+rVV10": ["At a charge of −1, HSE06's search found another spin lower, by up to 1.39 eV. That may not have been run or counted in r²SCAN, so its energy there may be too high, and a level wrong or missing.", "Aligned by the mean electrostatic potential, HSE06's valence-band top lies 0.25 eV below r²SCAN+rVV10's, and its conduction-band bottom 0.15 eV above r²SCAN+rVV10's, whose gap is 1.17 eV with the supercell's settings. Unless it is said below, a deep level stays put while those edges move, so its depth changes by that edge's shift.", "With r²SCAN+rVV10, VASP also relaxed the states that are stable or nearly so in a larger supercell, of 128 atoms whose images lie 18.4 Å apart, and corrected them likewise. That changed their energies by +0.08 eV at +2, −0.01 eV at +1 and +0.01 eV at 0. In that cell they and the perfect crystal were last relaxed with four k-points in place of one, which by itself changed their energies by up to 0.05 eV. The results include those changes, while the structures and the relaxation that follows a capture are the first cell's. Any other charge takes the change of the nearest one that was repeated. Counting from the valence-band top, the first cell alone gave (+2/+1) at 0.27 eV; (+1/0) not settled.", "The level (+1/0) isn't given: a further electron may well be held like the one before it, but this method can't show how deeply. It isn't known whether the defect can turn negative.", "At a charge of +2, with four unpaired electrons and 94% of the atoms' spin on one Cr, it has 4 Te at 2.77 to 2.84 Å and 3 Cd at 3.36 Å. At a charge of +1, with five unpaired electrons and 97% of the atoms' spin on one Cr, it has 4 Te at 2.83 to 2.85 Å and 6 Cd at 3.28 to 3.40 Å.", "At a charge of +2 the defect can capture an electron from the conduction-band bottom, which frees 1.40 eV. The atoms then move, by 2.7 amu^½ Å in mass-weighted distance, and give 0.18 eV to phonons, so the emission peaks at 1.22 eV. Of that relaxation, 0.04 eV is the correction for the cell's size, mostly for the ions' polarisation beyond it. The motion and its forces are only those within the cell. By the forces that set off that motion, the phonons' mean energy is 15 meV, and so the Huang–Rhys factor is 13. That makes the band 0.12 eV wide at half its height in the cold, and 0.23 eV at 300 K. The two states' parabolas cross 2.0 eV up, which is the classical barrier to capture without light. Any error in HSE06's gap passes into these energies. Stiff modes rule the phonons' mean energy, so the Huang–Rhys factor is a lower bound. This isn't the light of a transition within Cr's own d or f shells, which wasn't calculated. In our tests of an earlier version of this method in GaN, emission peaks were 0.15 to 0.9 eV too low, or 4 to 26% of its gap.", "Where Cr has a partly filled d or f shell, its levels are less sure, since r²SCAN misplaces such a shell. At a charge of +4 a state with four unpaired electrons lay lowest in PBEsol, but had some of its charge in a band. So the one that was kept, with two unpaired electrons, may be an excited state, and that charge more stable than it seems. That near the valence-band top, and at so high a charge, (+2/+1) may not lie in the gap at all, given the error of the correction for the cell's size.", "These further numbers aren't settled. By r²SCAN+rVV10's own states, at +4, +3, +2, +1, 0, −1 and −2, (+1/0) lies 0.16 eV inside the conduction band.", "These numbers aren't settled, and are only for information. With the Fermi level at the valence-band top, the formation energy came out at 1.86 eV or less at a charge of 0. A bound isn't a run's energy, but that of the next charge with a weakly bound carrier added.", "With the Fermi level at the valence-band top, the formation energy is 7.00 eV at a charge of −2. By these runs that charge is never stable, and in a larger cell the defect may not keep it.", "No formation energy is given at a charge of +4 or −1, where the spin that lay lowest in PBEsol had some of its charge in a band, so that the one that was kept may be an excited state.", "At a charge of +3, where it isn't stable, the last carriers may be the band's own, which only so small a cell holds near the defect. The level (+2/+1) lies inside r²SCAN's own valence band, and would leave the gap if it moved with that edge to HSE06's.", "The chemical potentials rest on energies at 0 K in r²SCAN+rVV10, by our DFT code, of the elements, the host and any competing phases, each relaxed within its symmetry and searched for lower magnetic states in small cells. Those phases were picked from lists of known and predicted crystals by earlier calculations and learned potentials' estimates, so one may have been missed. Unmeasured cells that seem to be only the host with a little of the guest weren't counted."], "on HSE06": ["Our DFT code then relaxed the perfect cell and nine of the defect's structures in HSE06, on the same lattice but without dispersion forces. The perfect cell's atoms hardly moved. The valence-band top is the perfect cell's highest level, moved by HSE06's step from its k-point to the true top, and the gap of 1.6 eV is HSE06's by our DFT code.", "At each structure's end our DFT code searched for a lower electronic state, with the net spin free. The atoms were held in that search, so it can miss a state that is lower only once they have moved. At a charge of −1 the state that counts is that search's, with three unpaired electrons, and lies 1.39 eV below the state with one unpaired electron from which the search began, which is part of its gain on relaxing.", "With r²SCAN+rVV10, VASP also relaxed the states that are stable or nearly so in a larger supercell, of 128 atoms whose images lie 18.4 Å apart, and corrected them likewise. That changed their energies by +0.08 eV at +2, −0.01 eV at +1 and +0.01 eV at 0. In that cell they and the perfect crystal were last relaxed with four k-points in place of one, which by itself changed their energies by up to 0.05 eV. HSE06 wasn't run in that cell, and its energies at those charges are given the same changes. Any other charge takes the change of the nearest one that was repeated.", "As the Fermi level rises through the gap, the defect's charge goes from +2 to +1, then 0. (+2/+1) lies 0.09 eV above the valence-band top and 1.48 eV below the conduction-band bottom. (+1/0) isn't settled: at a charge of 0, a further electron may well be held like the one before it, but this method can't show by how much. It isn't known whether the defect can turn negative.", "Counting from the valence-band top, the study from r²SCAN+rVV10's energies, in the same gap, has (+2/+1) at 0.17 eV; (+1/0) not settled.", "At a charge of +2, with four unpaired electrons and 94% of the atoms' spin on one Cr, it has 4 Te at 2.73 to 2.83 Å. At a charge of +1, with five unpaired electrons and 88% of the atoms' spin on one Cr, it has 4 Te at 2.85 to 2.87 Å and 6 Cd at 3.29 to 3.38 Å.", "In HSE06 some of the charge is in a band at a charge of +4, so that state is left out.", "The defect's own relaxation in HSE06 gained 0.00 eV at +3, 0.01 eV at +2, 0.01 eV at +1, 0.01 eV at 0, 1.43 eV at −1 and 0.04 eV at −2.", "Where Cr has a partly filled d or f shell, its levels are less sure, since its starting structures and spins come from semilocal functionals, and a hybrid too can misplace such a shell. That near the valence-band top, and at so high a charge, (+2/+1) may not lie in the gap at all, given the error of the correction for the cell's size.", "These further numbers aren't settled. By HSE06's own states, at +4, +3, +2, +1, 0, −1 and −2, (+1/0) lies 0.41 eV inside the conduction band."], "on DD-RSH-CAM": ["Our DFT code then relaxed the perfect cell and nine of the defect's structures in DD-RSH-CAM, on the same lattice but without dispersion forces. The perfect cell's atoms hardly moved. The valence-band top is the perfect cell's highest level, moved by DD-RSH-CAM's step from its k-point to the true top, and the gap of 2.0 eV is DD-RSH-CAM's by our DFT code. DD-RSH-CAM's share of exact exchange falls from 100% at short range to 13% at long range, which is the inverse of the crystal's electronic permittivity, and is half way between at 0.4 Å.", "At each structure's end our DFT code searched for a lower electronic state, with the net spin free. The atoms were held in that search, so it can miss a state that is lower only once they have moved. At a charge of −1 the state that counts is that search's, with three unpaired electrons, and lies 1.64 eV below the state with one unpaired electron from which the search began, which is part of its gain on relaxing.", "With r²SCAN+rVV10, VASP also relaxed the states that are stable or nearly so in a larger supercell, of 128 atoms whose images lie 18.4 Å apart, and corrected them likewise. That changed their energies by +0.08 eV at +2, −0.01 eV at +1 and +0.01 eV at 0. In that cell they and the perfect crystal were last relaxed with four k-points in place of one, which by itself changed their energies by up to 0.05 eV. DD-RSH-CAM wasn't run in that cell, and its energies at those charges are given the same changes. Any other charge takes the change of the nearest one that was repeated.", "As the Fermi level rises through the gap, the defect's charge goes from +2 to +1, then 0. (+2/+1) lies 0.40 eV above the valence-band top and 1.56 eV below the conduction-band bottom. (+1/0) isn't settled: at a charge of 0, a further electron may well be held like the one before it, but this method can't show by how much. It isn't known whether the defect can turn negative.", "Counting from the valence-band top, the study from r²SCAN+rVV10's energies, in HSE06's gap of 1.6 eV, has (+2/+1) at 0.17 eV; (+1/0) not settled. That puts (+2/+1) 1.40 eV below HSE06's conduction-band bottom.", "At a charge of +2, with four unpaired electrons and 95% of the atoms' spin on one Cr, it has 4 Te at 2.75 to 2.84 Å. At a charge of +1, with five unpaired electrons and 90% of the atoms' spin on one Cr, it has 4 Te at 2.87 Å and 6 Cd at 3.30 to 3.39 Å.", "In DD-RSH-CAM some of the charge is in a band at a charge of +4 and +3, so those are left out.", "The defect's own relaxation in DD-RSH-CAM gained 0.02 eV at +2, 0.01 eV at +1, 0.02 eV at 0, 1.84 eV at −1 and 0.09 eV at −2.", "At a charge of +2 the defect can capture an electron from the conduction-band bottom, which frees 1.56 eV. The atoms then move, by 3.3 amu^½ Å in mass-weighted distance, and give 0.28 eV to phonons, so the emission peaks at 1.28 eV. Of that relaxation, 0.05 eV is the correction for the cell's size, mostly for the ions' polarisation beyond it. The motion and its forces are only those within the cell. By the forces that set off that motion, the phonons' mean energy is 15 meV, and so the Huang–Rhys factor is 19. That makes the band 0.16 eV wide at half its height in the cold, and 0.29 eV at 300 K. The two states' parabolas cross 1.4 eV up, which is the classical barrier to capture without light. Any error in DD-RSH-CAM's gap passes into these energies. Stiff modes rule the phonons' mean energy, so the Huang–Rhys factor is a lower bound. This isn't the light of a transition within Cr's own d or f shells, which wasn't calculated. This hybrid's light, as it's calculated here, wasn't checked against measurement.", "Where Cr has a partly filled d or f shell, its levels are less sure, since its starting structures and spins come from semilocal functionals, and a hybrid too can misplace such a shell.", "These further numbers aren't settled. By DD-RSH-CAM's own states, at +4, +3, +2, +1, 0, −1 and −2, (+1/0) lies 0.37 eV inside the conduction band."]}, "run_times": ["HSE06 single point, with a search for lower states, in our DFT code (54 atoms): 748 s on 8 vCPUs (Intel Xeon).", "HSE06 relaxation, with a search for lower states, in our DFT code, 10 runs (54 to 55 atoms): 728 to 10,880 s each on 8 vCPUs (AMD EPYC, Intel Xeon).", "HSE06 band edges of the host in our DFT code (2 atoms): 11 s on 16 vCPUs (AMD EPYC).", "DD-RSH-CAM single point, with a search for lower states, in our DFT code, 2 runs (54 to 55 atoms): 613 to 772 s each on 8 vCPUs (AMD EPYC).", "DD-RSH-CAM relaxation, with a search for lower states, in our DFT code, 10 runs (54 to 55 atoms): 520 to 23,558 s each on 8 vCPUs (AMD EPYC, Intel Xeon).", "DD-RSH-CAM band edges of the host in our DFT code (2 atoms): 12 s on 16 vCPUs (AMD EPYC).", "HSE06 single point of a reference in our DFT code (2 atoms): 29 s on 8 vCPUs (AMD EPYC).", "r²SCAN+rVV10 single point, with a search for lower states, in our DFT code, 3 runs (54 to 55 atoms): 121 to 238 s each on 8 vCPUs (AMD EPYC, Intel Xeon).", "r²SCAN+rVV10 single point of a reference in our DFT code (2 atoms): 6 s on 8 vCPUs (AMD EPYC)."]}